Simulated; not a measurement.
{"formula": "MgCdPu2O8", "space_group": "Cmmm", "property": "Bader charges", "method": {"name": "r²SCAN+U (U = 1 eV on Pu), with Bader's analysis of the density", "program": "our DFT code", "known_error": "In our tests on over 100 crystals, our DFT code's and VASP's mean charges of an element differed by 0.01 e in the median, and by about 0.3 e at most, in perchlorates, where our DFT code's match a calculation with all the electrons."}, "notes": ["Sites are numbered by element in the order of the structure's list, and are given only where an element's atoms differ by 0.05 e or more.", "A Bader charge is not an oxidation state: in a salt it's usually smaller, and in an alloy it also counts how the atoms share the space.", "Our own script averages the atoms' charges, and gives any maximum of the density on a bond between two like atoms of a non-metal or metalloid to those atoms.", "The values leave out spin–orbit coupling.", "The remaining notes are on the crystal's structure and ground state.", "r²SCAN+U can choose the wrong magnetic order, or give one to a crystal that really has none."], "caution": "The crystal's structure or ground state is in some doubt; see the notes after the results.", "values": {"mean_charges_e": {"Mg": 1.78, "Cd": 1.41, "Pu": 2.71, "O": -1.08}, "charges_of_unlike_sites_e": {"O1": -1.15, "O2": -1.09, "O3": -1.03}, "mean_basin_volumes_Å3": {"Mg": 5.0, "Cd": 13.8, "Pu": 14.2, "O": 13.7}}, "structure": {"cell": {"a": 6.613, "b": 6.822, "c": 6.969}, "sites": [["Mg", "2a", 0, 0, 0], ["Cd", "2d", 0, 0, 0.5], ["Pu", "4l", 0, 0.5, 0.2446], ["O", "4i", 0, 0.3048, 0], ["O", "4j", 0, 0.3157, 0.5], ["O", "8o", 0.2129, 0, 0.2345]], "relaxed_in": "r²SCAN+U (U = 1 eV on Pu)", "starting_structure": "a calculated one from the Alexandria database"}, "ground_state": {"method": "r²SCAN+U", "program": "our DFT code", "energy_above_hull_meV_per_atom": 80, "magnetic_order": "antiferromagnetic"}, "notes_on_the_results": {"notes": ["The remaining notes are on the crystal's structure and ground state.", "The ground state's moments on plutonium are the spins alone, without the orbital moments that spin–orbit coupling brings. The real moments on plutonium, and their order, may be quite different, or they may vanish.", "An order of the f orbitals strains the crystal by up to 0.7% and shifts atoms by up to 0.06 Å, which is averaged out in the structure that is given."]}, "run_times": {"this_property": ["Our DFT code, r²SCAN+U single point with Bader charges (24 atoms, 120 k-points, spin-polarised): 40 s on 16 vCPUs (Intel Xeon)."]}}